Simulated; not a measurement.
{"material": "amorphous Si₆₄Al₂₈P₈ oxide", "family": "silicate glasses and oxynitrides", "design": {"base": "Si", "second": "Al", "second_percent": 28, "third": "P", "third_percent": 8, "fourth": null, "fourth_percent": 0, "nitrogen": 0}, "nominal_atomic_percent": {"Al": 9.66, "O": 65.52, "P": 2.76, "Si": 22.07}, "method": "One cell of this glass, which learned potentials quenched from the melt and DFT then relaxed. One cell's values scatter about the glass's. Springs kept the hot anions from pairing. So fast a quench leaves more disorder than a real glass has, and the composition may really crystallise or unmix. VASP then calculated the cells in r²SCAN+rVV10 at one k-point, without spin. A cell counts as relaxed if no force is over 0.15 eV/Å. A learned potential proposes how the ions follow a strain or a field, and directions in which it slides are pinned. That can leave one cell's modulus a fifth too high. The moduli are Voigt's averages, an upper bound. Neighbours are counted within 1.32 times the cation's usual distance to its three nearest anions, and their means are over the cations. The mean bond length averages each kind of bond's median. The formation energy is from the elements' crystals and molecules, whose runs had their own cutoff and k-meshes, with no correction. The electrons' responses are plain r²SCAN's. The spectrum is of independent electrons on a finer mesh, with the empty bands raised by HSE06's shift. Tauc's line is fitted where α is 30,000 to 200,000 per cm, and no gap is given where it ends well below the cells' lowest transitions. The index is at 633 nm, from ε∞ in a finite field, with that spectrum's dispersion.", "check_against_measurements": {"summary": "Against measurements on dense films and bulk glasses of oxides and oxynitrides, this method's mean error, and its root-mean-square error in a change, were: density 1% low and 5% (45 cases); Young's modulus 18% low and 21% (29 cases); index 1% high and 3% (34 cases); dielectric constant κ 3% low and 37% (76 cases); Tauc gap 13% low and 23% (31 cases, and 1 with no value). Over amorphous materials of all sorts, they were 1% high and 2% for 50 bond lengths, and 1% high and 13% for 53 coordination numbers. No formation energy or thermal conductivity was compared.", "properties": {"density": {"bar": "met", "least_change_taken_as_resolved": "12%"}, "Young's modulus": {"bar": "missed, with an error in a change of 21% (23% among films), against a bar of 11% and 64% for predicting no change", "least_change_taken_as_resolved": "26%"}, "refractive index": {"bar": "missed, with an error in a change of 4.1% among films, against a bar of 3.5% and 19% for predicting no change", "least_change_taken_as_resolved": "7%"}, "dielectric constant κ": {"bar": "missed, with an error in a change of 37% (45% among films), against a bar of 15% and 90% for predicting no change", "least_change_taken_as_resolved": "57%"}, "Tauc gap": {"bar": "missed, with an error in a change of 23%, against a bar of 9% and 39% for predicting no change", "least_change_taken_as_resolved": "26%"}, "mean bond length": {"bar": "missed, with an error in a change of 2.7% among films, against a bar of 2% and 22% for predicting no change", "least_change_taken_as_resolved": "4%"}, "mean coordination number": {"bar": "missed, with an error in a change of 13% (15% among films), against a bar of 10% and 69% for predicting no change", "least_change_taken_as_resolved": "17%"}}}, "atoms_in_the_cell": {"Al": 9, "O": 63, "P": 3, "Si": 21}, "density_g_per_cm3": 2.367, "youngs_modulus_gpa": 58.638, "mean_coordination": 4.03, "mean_bond_length_angstrom": 1.647, "formation_energy_ev_per_atom": -2.929, "static_dielectric_constant": 4.22, "refractive_index": 1.498, "tauc_gap_ev": 7.048, "bulk_modulus_gpa": 37.861, "shear_modulus_gpa": 23.609, "electronic_dielectric_constant": 2.22, "hse06_gap_between_levels_at_gamma_ev": 6.501, "failures": [], "structure_from_the_learned_potential": {"cubic_cell_side_angstrom": 11.095, "positions_angstrom": {"Al": [[8.248, 0.545, 3.876], [5.95, 3.054, 9.383], [1.341, 4.702, 3.099], [3.887, 10.004, 9.134], [8.584, 1.303, 9.468], [3.408, 8.129, 4.248], [7.915, 5.699, 10.31], [5.561, 4.034, 0.757], [4.452, 2.147, 5.198]], "O": [[6.476, 10.703, 0.38], [9.053, 0.573, 2.325], [9.357, 0.481, 5.185], [4.777, 6.892, 9.421], [9.007, 4.951, 9.172], [9.457, 8.645, 0.365], [3.439, 1.208, 1.453], [0.071, 6.926, 10.696], [6.621, 4.384, 10.491], [3.811, 10.204, 7.437], [0.243, 4.356, 4.37], [7.398, 8.65, 1.897], [4.462, 5.14, 1.531], [0.16, 10.011, 4.409], [6.503, 5.448, 6.247], [7.043, 10.482, 4.29], [8.461, 1.839, 0.009], [2.101, 2.251, 10.653], [5.037, 3.826, 8.111], [2.679, 6.556, 8.038], [4.667, 0.255, 4.997], [8.349, 6.247, 0.852], [0.812, 5.637, 6.592], [6.565, 1.324, 9.334], [5.744, 9.543, 9.28], [0.594, 4.342, 10.993], [7.447, 2.111, 3.914], [2.972, 8.674, 9.684], [7.41, 3.472, 7.759], [0.252, 9.466, 9.599], [3.502, 1.685, 6.589], [2.114, 10.804, 5.568], [2.521, 6.188, 10.662], [7.761, 4.579, 3.944], [8.946, 3.198, 2.219], [5.726, 3.163, 5.605], [10.872, 1.925, 0.854], [5.193, 10.017, 2.56], [9.78, 7.975, 8.692], [9.189, 8.863, 5.239], [1.091, 5.868, 1.859], [4.737, 2.771, 10.836], [3.837, 7.192, 2.815], [9.846, 6.358, 5.163], [5.371, 5.542, 3.84], [2.409, 9.424, 3.503], [9.746, 4.187, 6.628], [0.902, 8.245, 7.17], [1.667, 3.086, 2.076], [2.549, 7.259, 5.429], [5.368, 8.344, 0.405], [3.557, 2.427, 3.773], [6.45, 3.441, 2.115], [3.003, 4.977, 3.593], [9.497, 7.599, 2.858], [7.444, 7.1, 4.443], [10.456, 10.228, 7.105], [7.263, 7.26, 9.789], [8.252, 10.673, 9.398], [3.895, 0.379, 10.032], [4.86, 8.836, 4.87], [1.577, 0.678, 3.291], [9.536, 2.362, 8.541]], "P": [[7.641, 3.326, 3.047], [1.577, 10.482, 4.166], [4.139, 5.714, 2.912]], "Si": [[9.028, 7.499, 4.402], [1.761, 6.925, 6.774], [5.522, 10.105, 4.171], [9.034, 3.813, 8.041], [10.904, 9.007, 8.063], [10.021, 10.202, 5.553], [8.665, 7.714, 1.456], [10.386, 8.252, 10.214], [6.107, 9.439, 1.355], [9.318, 1.787, 1.334], [3.161, 7.093, 9.469], [6.726, 10.821, 9.877], [3.531, 0.127, 6.293], [2.617, 1.817, 2.686], [0.97, 2.915, 0.484], [1.082, 5.878, 0.257], [6.091, 4.006, 6.914], [3.555, 1.601, 10.966], [6.754, 5.686, 4.675], [5.856, 7.921, 10.002], [10.707, 5.088, 5.671]]}}, "structure_relaxed_by_dft": {"cubic_cell_side_angstrom": 11.07, "positions_angstrom": {"Al": [[8.219, 0.538, 3.865], [5.961, 3.065, 9.347], [1.342, 4.68, 3.099], [3.872, 9.967, 9.119], [8.561, 1.3, 9.452], [3.384, 8.101, 4.226], [7.908, 5.688, 10.299], [5.55, 4.024, 0.744], [4.452, 2.136, 5.194]], "O": [[6.444, 10.685, 0.378], [9.027, 0.56, 2.319], [9.322, 0.505, 5.181], [4.776, 6.856, 9.4], [9.005, 4.947, 9.162], [9.437, 8.65, 0.364], [3.434, 1.196, 1.434], [0.07, 6.92, 10.678], [6.614, 4.388, 10.465], [3.797, 10.164, 7.423], [0.239, 4.324, 4.361], [7.376, 8.638, 1.898], [4.443, 5.112, 1.526], [0.148, 10.014, 4.401], [6.488, 5.451, 6.231], [7.033, 10.435, 4.284], [8.429, 1.855, 0.011], [2.1, 2.258, 10.614], [5.01, 3.843, 8.1], [2.672, 6.539, 8.016], [4.665, 0.245, 4.997], [8.342, 6.244, 0.862], [0.792, 5.611, 6.591], [6.558, 1.324, 9.3], [5.727, 9.515, 9.259], [0.567, 4.335, 10.979], [7.407, 2.096, 3.886], [2.966, 8.637, 9.679], [7.377, 3.481, 7.781], [0.271, 9.454, 9.575], [3.496, 1.686, 6.583], [2.113, 10.784, 5.546], [2.516, 6.148, 10.639], [7.751, 4.562, 3.94], [8.942, 3.189, 2.229], [5.728, 3.15, 5.604], [10.849, 1.903, 0.844], [5.17, 10.001, 2.557], [9.757, 7.969, 8.67], [9.174, 8.85, 5.25], [1.095, 5.857, 1.869], [4.74, 2.761, 10.803], [3.814, 7.164, 2.796], [9.829, 6.343, 5.141], [5.363, 5.536, 3.818], [2.386, 9.394, 3.492], [9.691, 4.175, 6.6], [0.897, 8.228, 7.139], [1.667, 3.077, 2.065], [2.526, 7.219, 5.399], [5.352, 8.315, 0.405], [3.564, 2.401, 3.763], [6.453, 3.458, 2.096], [3.004, 4.947, 3.591], [9.499, 7.621, 2.855], [7.434, 7.094, 4.411], [10.442, 10.23, 7.098], [7.262, 7.249, 9.773], [8.242, 10.642, 9.397], [3.89, 0.375, 9.993], [4.841, 8.793, 4.851], [1.571, 0.674, 3.276], [9.52, 2.353, 8.523]], "P": [[7.626, 3.316, 3.038], [1.568, 10.461, 4.152], [4.126, 5.692, 2.901]], "Si": [[9.017, 7.496, 4.395], [1.748, 6.897, 6.754], [5.509, 10.068, 4.169], [9.017, 3.806, 8.032], [10.887, 8.997, 8.04], [9.991, 10.202, 5.549], [8.653, 7.716, 1.461], [10.369, 8.248, 10.193], [6.082, 9.42, 1.353], [9.298, 1.779, 1.332], [3.159, 7.057, 9.454], [6.706, 10.797, 9.852], [3.522, 0.126, 6.289], [2.618, 1.807, 2.672], [0.964, 2.905, 0.478], [1.075, 5.864, 0.266], [6.068, 4.015, 6.905], [3.554, 1.601, 10.927], [6.743, 5.681, 4.654], [5.847, 7.898, 9.976], [10.673, 5.064, 5.655]]}}, "run_times": ["melt and quench on the learned potential PET-MAD-S 1.6 (with VASP's single points, to correct its pressure), 6 runs (96 to 99 atoms): 5,281 to 7,601 s each on 4 vCPUs (AMD EPYC).", "r²SCAN+rVV10 relaxation in VASP, 6 runs (96 to 99 atoms): 255 to 454 s each on 16 vCPUs (AMD EPYC, Intel Xeon).", "r²SCAN response to a field in VASP, 4 runs (96 to 99 atoms): 891 to 1,230 s each on 16 vCPUs (AMD EPYC, Intel Xeon).", "r²SCAN response to a field in VASP (again, by damped steps, as the Born charges had missed their sum rule), 2 runs (96 to 99 atoms): 1,555 to 1,856 s each on 16 vCPUs (AMD EPYC).", "r²SCAN+rVV10 force constants in VASP, 4 runs (96 to 99 atoms): 343 to 610 s each on 16 vCPUs (AMD EPYC, Intel Xeon).", "r²SCAN+rVV10 elastic constants in VASP, 6 runs (96 to 99 atoms): 716 to 1,151 s each on 16 vCPUs (AMD EPYC).", "HSE06 levels in VASP, 4 runs (96 to 99 atoms): 100 to 145 s each on 16 vCPUs (AMD EPYC, Intel Xeon).", "r²SCAN optical spectrum in VASP, 4 runs (96 to 99 atoms): 301 to 596 s each on 16 vCPUs (AMD EPYC, Intel Xeon)."]}